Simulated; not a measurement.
{"formula": "Cu2HgGeSe2S2", "space_group": "C2", "property": "point defect", "of": {"defect": "interstitial H"}, "method": {"name": "HSE06 supercell at one k-point, with the atoms held where r²SCAN left them after a search in PBEsol, and corrected for its size", "program": "VASP 6.6.1, with our DFT code for the band gap and the permittivities, and pydefect 0.10.1 for the correction", "known_error": "Hydrogen's levels were 0.09 eV from measured ones on average in eight semiconductors; those tests had no host whose gap r²SCAN closes."}, "notes": ["A shallow level's depth isn't the hybrid's own, since the model takes its mass and permittivity from the study in r²SCAN.", "The remaining notes are on the crystal's structure and ground state.", "The ground state's two gaps alone don't show whether spin–orbit coupling has inverted the bands.", "r²SCAN puts Cu's and Ag's filled d levels too high, so such a compound's gap is typically 0.6 to 1.1 eV too narrow, and can close."], "caution": "Some of these results are doubtful; see the notes after them.", "values": {"host_band_gap_eV": 0.76, "stable_charges": [1, 0], "transition_levels": [{"charges": "+1/0", "above_valence_band_eV": 0.76, "below_conduction_band_eV": 0.0, "kind": "shallow donor"}]}, "structure": {"cell": {"a": 12.11, "b": 5.64, "c": 5.656, "beta": 117.1}, "sites": [["Cu", "4c", 0.2505, 0, 0.2803], ["Hg", "2a", 0, 0.5024, 0], ["Ge", "2b", 0, 0.0176, 0.5], ["Se", "4c", 0.1398, 0.7805, 0.8652], ["S", "4c", 0.1323, 0.234, 0.4036]], "relaxed_in": "r²SCAN", "starting_structure": "a calculated one from the Open Quantum Materials Database"}, "ground_state": {"method": "r²SCAN", "program": "our DFT code", "energy_above_hull_meV_per_atom": 19, "magnetic_order": "none"}, "notes_on_the_results": {"notes": ["Charges from +1 to −1 were calculated, in a supercell of 48 atoms whose images lie 10.4 Å apart. There, at one mean-value k-point, away from Γ, VASP relaxed twelve defect structures with PBEsol, and then, with r²SCAN, the best at each charge that the defect held. A relaxation stops, often at its first step in the second functional, once it is predicted to gain under 4 meV more in the first or 8 meV in the second, and that gain is counted. One that runs out of steps may have up to 50 meV left. The size correction (after Kumagai and Oba) uses a static permittivity of 13.8 to 16.2 by axis, from our DFT code's perturbation theory with r²SCAN. That functional gives this crystal a direct gap of only 0.06 eV, so the permittivity is a rough one, from a coarse k-mesh that avoids the points of high symmetry.", "VASP then ran HSE06 on two of the defect's structures and on the perfect cell, with the atoms held. Those are the states that were stable in r²SCAN or might become so, and the hybrid hasn't tested any other charge. The valence-band top is the perfect cell's highest level, moved by r²SCAN's step from its k-point to the true top, and the gap of 0.8 eV is HSE06's by our DFT code. Spin–orbit coupling is left out, and may narrow that gap by up to a few tenths of an eV.", "As the Fermi level rises through the gap, the defect's charge goes from +1 to 0. (+1/0) is shallow: no deeper state of its electron was found, and a hydrogen-like model with a calculated band mass of 0.087 free-electron masses binds it by under 0.01 eV. No negative state was found to be stable in the gap.", "Counting from the valence-band top, the study from r²SCAN's energies, in the same gap, has (+1/0) shallow, under 0.01 eV from the conduction-band bottom by a hydrogen-like model.", "At a charge of +1, it has 1 S at 1.39 Å, and one Cu atom has moved 0.8 Å away from it.", "In HSE06 some of the charge is in a band at a charge of 0, so that state is left out.", "These further numbers aren't settled. A state at a charge of 0 isn't counted, since some of the charge is in a band. If it is counted, then by HSE06's own states, at +1 and 0, (+1/0) lies 0.88 eV inside the conduction band. The energy of so spread an electron depends on the cell. At its one k-point, the perfect crystal's lowest empty level lies 1.09 eV above the conduction-band bottom, and the electron gains up to 0.13 eV by exchange with itself.", "Only its likeliest places were calculated, so a lower one may have been missed. With so narrow a gap in r²SCAN the bands are far from parabolic, so the band mass is rough, and so is a shallow level's depth. Only the nearest neighbours are listed, so longer bonds may be left out."]}, "run_times": {"this_property": ["Our DFT code, r²SCAN single point (8 atoms, 60 k-points): 12 s on 4 vCPUs (AMD EPYC).", "Our DFT code, HSE06 single point with band energies, 2 runs (8 atoms, 5×5×5 k-mesh): 2.3 min (bands at 1 k-point) and 3.5 min (bands at 5 k-points) on 16 vCPUs (AMD EPYC).", "Our DFT code, HSE06 single point (8 atoms, 5×5×5 k-mesh): 1.7 min on 16 vCPUs (AMD EPYC).", "Our DFT code, r²SCAN single point with band energies (8 atoms, 5×5×5 k-mesh, bands at 4 k-points): 12 s on 4 vCPUs (AMD EPYC).", "Our DFT code, r²SCAN DFPT permittivity and Born charges with their ground state (8 atoms, 48 k-points): 2.6 min on 16 vCPUs (AMD EPYC).", "Our DFT code, r²SCAN DFPT Γ-point phonons with their ground state (8 atoms, 48 k-points): 14 min on 16 vCPUs (AMD EPYC).", "pydefect, finite-size charge corrections, 13 runs: 2 to 3 s each on 4 vCPUs (AMD EPYC), summing to 30 s.", "Its runs, timed or not, include those on the perfect crystal, and the semilocal search for the defect's structures."]}}